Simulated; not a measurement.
{"formula": "Na4Bi3VSe8", "space_group": "R-3m", "property": "relaxed structure and formation energy", "method": {"name": "r²SCAN+rVV10", "program": "dft"}, "notes": ["A learned potential took the relaxation's first steps, and DFT finished it. No distortion of lower symmetry was looked for, except any that an order of spins or orbitals brings, so the crystal may be unstable against one.", "The values with spin–orbit coupling rest on a further run, with no atom moved and the spins started along c. All the others leave it out. In our tests on four compounds of Pb, formation energies lay 0.12 eV per atom below measured enthalpies on average without the coupling, and 0.03 below with it.", "The hull is built from a list of measured and predicted phases of these elements, in the same method. Most of those were relaxed by a learned potential and then loosely by DFT, which in a few left the potential's cell as it was.", "In our tests the cohesive energies of 22 transition metals missed by 0.4 eV per atom on average, and a compound carries its elements' errors in proportion.", "Without spin–orbit coupling, which lowers free atoms of Tl, Pb, Bi and Po, the cohesive energy is too high.", "A label such as Na1 counts that element's sites, in the structure's order.", "Our list of phases has no other structure of this formula, so none was compared.", "Without spin–orbit coupling, the gap in r²SCAN+rVV10 of a compound of Pb, Bi or Po can be far wider than the real one, as it is in PbTe and Bi₂Te₃.", "r²SCAN+rVV10 can choose the wrong magnetic order, or give one to a crystal that really has none."], "caution": "Some of these results are doubtful; see the notes after them.", "structure": {"cell": {"a": 8.186, "c": 20.777}, "sites": [["Na", "3a", 0, 0, 0], ["Na", "9e", 0.5, 0, 0], ["Bi", "9d", 0.5, 0, 0.5], ["V", "3b", 0, 0, 0.5], ["Se", "6c", 0, 0, 0.2492], ["Se", "18h", 0.1527, 0.8473, 0.5752]], "relaxed_in": "r²SCAN+rVV10", "before_relaxation": {"source": "a calculated one from the Alexandria database", "space_group": "R-3m", "cell": {"a": 8.287, "c": 21.133}, "sites": [["Na", "3a", 0, 0, 0], ["Na", "9e", 0.5, 0, 0], ["Bi", "9d", 0.5, 0, 0.5], ["V", "3b", 0, 0, 0.5], ["Se", "6c", 0, 0, 0.2483], ["Se", "18h", 0.1519, 0.8481, 0.5734]]}}, "values": {"formation_energy_eV_per_atom": -0.901, "energy_above_hull_meV_per_atom": 30, "cohesive_energy_eV_per_atom": 3.32, "band_gap_eV": 0.34, "density_g_per_cm3": 5.79, "volume_Å3_per_atom": 25.12, "magnetic_order": "ferromagnetic", "kind_of_order_is_decided_in_this_method": false, "net_moment_μB_per_formula_unit": 2.0, "formation_energy_with_spin_orbit_eV_per_atom": -0.844, "band_gap_with_spin_orbit_eV": 0.3, "dimensions_of_bonding": 3, "is_polar": false, "nearest_neighbours_Å": {"V–Se": 2.67, "Bi–Se": 2.92, "Na–Se": 2.94}, "neighbours": {"Na1": "6 Se at 3.19 Å [NaSe₆ octahedron]", "Na2": "6 Se (2 at 2.94 and 4 at 2.96 Å) [NaSe₆ octahedron, angles 79 to 101°]", "Bi": "6 Se at 2.92 Å [BiSe₆ octahedron, angles 81 to 99°]", "V": "6 Se at 2.67 Å [VSe₆ octahedron]", "Se1": "3 Bi at 2.92 Å and 3 Na at 2.94 Å", "Se2": "1 V at 2.67 Å, 2 Bi at 2.92 Å and 3 Na (2 at 2.96 and 1 at 3.19 Å)"}, "lowest_mixture_of_other_formulas": [{"formula": "NaBiSe2", "space_group": "R-3m", "share_of_atoms": 0.75, "formation_energy_eV_per_atom": -0.859, "structure_is_from": "the Materials Project"}, {"formula": "NaVSe2", "space_group": "C2/m", "share_of_atoms": 0.25, "formation_energy_eV_per_atom": -1.148, "structure_is_by_analogy": true}], "energy_above_that_mixture_meV_per_atom": 30}, "notes_on_the_results": {"notes": ["Opposed spins lay about as low or lower in the rougher runs, and that order may not have been relaxed in the structure by which parallel spins then gained, so the kind of order isn't decided.", "Through its 6 Se, Na1 shares edges with 6 Na and 6 Bi, and corners with 6 V. Through its 6 Se, Na2 shares edges with 6 Na, 4 Bi and 2 V, and corners with 6 Bi. Through its 6 Se, Bi shares edges with 6 Na, 4 Bi and 2 V, and corners with 6 Na. Through its 6 Se, V shares edges with 6 Na and 6 Bi, and corners with 6 Na.", "The formation energy is relative to bcc Na, rhombohedral Bi, bcc V and trigonal Se.", "A distortion to a lower symmetry strains the crystal by up to 0.3% and shifts atoms by up to 0.01 Å, which is averaged out in the structure that is given.", "Whether the band gap is direct is left open, since the calculated cell is nearly 4 copies of a smaller one, whose bands it folds together.", "Spin–orbit coupling changes the gap by at most a third, and on average narrows the direct gaps by under a third of the least one, so the bands are taken not to be inverted by it."], "on_the_method": {"known_error": "On compounds with a large volume per atom in our tests, it missed measured formation enthalpies by 0.06 eV per atom and volumes by 1.7% on average. Its competing phases and elements may have used any of our builds. Put on one zero, their energies agreed within 0.13 meV per atom in nine of ten, but about one magnetic run in fifty ended in another state."}}, "run_times": {"relaxation_and_ground_state": ["The learned potential PET-OMat, first guess at the structure, which DFT may not use (16 atoms): 11 s on 4 vCPUs (AMD EPYC).", "r²SCAN+rVV10 single point (16 atoms, 3×3×3 k-mesh, spin-polarised): 1.8 min on 4 vCPUs (Intel Xeon).", "r²SCAN+rVV10 single point, 3 runs (16 atoms, spin-polarised): from 27 s (128 k-points, light settings) to 2.7 min (8×8×8 k-mesh) on 16 vCPUs (Intel Xeon), summing to 3.7 min.", "r²SCAN+rVV10 relaxation (16 atoms, 100 k-points, spin-polarised, 6 steps): 3.1 min on 16 vCPUs (Intel Xeon).", "r²SCAN+rVV10 single point (16 atoms, 5×5×5 k-mesh, light settings): 22 s on 4 vCPUs (Intel Xeon).", "r²SCAN+rVV10 single point, 11 runs (spin-polarised): from 13 s (16 atoms, 4×4×4 k-mesh, light settings) to 90 s (32 atoms, 60 k-points) on 16 vCPUs, summing to 7.3 min.", "r²SCAN+rVV10 relaxation (32 atoms, 24 k-points, spin-polarised, 4 steps): 46 s on 16 vCPUs (Intel Xeon).", "r²SCAN+rVV10 single point with band energies, 5 runs (16 atoms, spin-polarised): from 20 s (3×3×3 k-mesh, bands at 17 k-points) to 67 s (105 k-points, bands at 119 k-points) on 16 vCPUs (Intel Xeon), summing to 3.5 min.", "r²SCAN+rVV10+SOC single point with band energies, 2 runs (16 atoms, 3×3×3 k-mesh): 50 s (with a search for the band edges over many further k-points) and 99 s (bands at 17 k-points) on 16 vCPUs (Intel Xeon).", "Together these used 5.7 vCPU-hours."]}}